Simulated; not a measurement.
{"material": "amorphous HfSiO₄", "defect": "interstitial Ru", "method": "These results are calculated by density functional theory, in the hybrid HSE06 unless a key names another functional. The film is modelled by 6 periodic cells, with no surface, which were chosen from 8 for a low energy, a wide gap and few dangling bonds. First the learned potential PET-MAD-S 1.6 quenched them from the melt at about 70 K/ps, with springs to keep hot anions from pairing. r²SCAN then aged each by keeping whichever of over 100 local disturbances lowered it, and r²SCAN+rVV10 relaxed it to zero stress. Plain r²SCAN then relaxed its atoms once more. Each site is a random hollow of a cell. The film only relaxes about the defect, and isn't melted or annealed with it, so an impurity that was there during growth may be bonded otherwise. The search can move the defect by a bond or more, and to another place at each charge. Our plane-wave PAW DFT code relaxed each charge at fixed volume and spin, first in r²SCAN (500 eV) from distorted starts and from the neighbouring charges' structures, and then in HSE06 (450 eV) from the best of those, at Γ. Spin–orbit coupling and zero-point motion are left out. Charged cells have Kumagai and Oba's correction, and vertical levels that of Gake et al., both in our own code, with the film's dielectric constants from perturbation theory in r²SCAN, at Γ in one to three of its cells. A carrier that is trapped away from the defect gets a point charge of its own, even in a neutral cell. With a distant carrier the correction is rough, and can be off by more than the error stated below.", "known_error": "In our tests, mostly on vacancies, H and main-group guests in oxides and nitrides, a site's thermodynamic level in HSE06 moved by 0.05 eV in VASP at the same structures (root mean square), by 0.2 in a cell four times as large, and by 0.2 with 60% more starts, which moved a mean of six sites by 0.1. Most hardly moved, and a few by 1 eV or more. Those starts moved HSE06's vertical levels by 0.4 eV, and formation energies in both HSE06 and r²SCAN by 0.2, apart from two sites in Si₃N₄. Where we compared them, HSE06's gaps of such cells lay from about 1.5 eV under measured ones (SiO₂ and AlN) to about 1 over (Nb₂O₅), so whether a level near an edge is in a real film's gap isn't settled.", "check_against_measurements": "In HSE06, eleven vertical levels in amorphous oxides were 0.9 eV from measured absorption, photoemission and detrapping energies (root mean square), which misses our bar of 0.6, though an absorption also has the attraction that these leave out. The error in a change was 1.2 eV, against 2.1 for predicting none. HSE06's thermodynamic levels in two silicate glasses failed against redox potentials in melts: under 80% of pairs were in order, and changes were worse than predicting none. A melt compensates each charge and these cells don't, and the errors follow the defect's charge, by about 1 eV for each unit.", "definitions": "A level is the Fermi level at which two relaxed charges are equal in energy, whatever barrier lies between them. A vertical level keeps the atoms of its first charge, and has no attraction between electron and hole. Each method's edges are its own highest filled and lowest empty levels of the same cell with nothing added. They can be tail states, and they and the film's own traps can lie on the miscoordinated atoms that a fast quench leaves. U is the level at which a charge gains an electron less that at which it loses one. It is given only at sites where every carrier is on or beside the defect, and the spin on the Ru changes in both steps with no bond between anions made or broken, so its mean needn't be the difference of the mean levels. A carrier counts as spread if under about half of it lies in a sphere of 15 atoms' volume. So small a cell can't hold a shallow, hydrogen-like state. A state with no unpaired electron is spin-restricted. Each method has its own state of each charge, which is the lowest that it found, except that one with a spread carrier has to be 0.7 eV lower to count, and one with a carrier trapped elsewhere 0.5 eV. Charges that weren't tried can be lower, as the film itself can trap further carriers. A bond is any contact within 0.45 Å of the covalent radii's sum that no third atom bridges at over 80°. But two cations, or two anions, that have two N or O neighbours in common count as bonded only if they share a filled orbital near the gap. Formation energies have the Fermi level at the method's own valence edge, and exchange atoms with hcp Ru. They leave out what the glass itself gained, where undoing the defect shows a gain. If the Ru held all the change, its formal valence would be the charge.", "charges_tried": ["+3", "+2", "+1", "0"], "charges_left_out_as_too_large_for_the_cell": ["+6", "+5", "+4"], "sites": 6, "levels": [{"charges": "+3/+2", "above_valence_edge_in_hse06_ev": {"mean": 1.65, "standard_deviation": 0.4, "sites": 6}, "below_conduction_edge_in_hse06_ev": {"mean": 4.29, "standard_deviation": 0.4, "sites": 6}, "above_valence_edge_by_site_in_hse06_ev": [2.3, 1.63, 1.64, 1.57, 1.73, 1.04], "above_valence_edge_in_r2scan_ev": {"mean": 1.0, "standard_deviation": 0.36, "sites": 6}}, {"charges": "+2/+1", "above_valence_edge_in_hse06_ev": {"mean": 3.04, "standard_deviation": 0.51, "sites": 6}, "below_conduction_edge_in_hse06_ev": {"mean": 2.9, "standard_deviation": 0.53, "sites": 6}, "above_valence_edge_by_site_in_hse06_ev": [3.75, 3.02, 3.22, 2.44, 2.48, 3.3], "above_valence_edge_in_r2scan_ev": {"mean": 2.2, "standard_deviation": 0.48, "sites": 6}}, {"charges": "+1/0", "above_valence_edge_in_hse06_ev": {"mean": 3.73, "standard_deviation": 0.32, "sites": 6}, "below_conduction_edge_in_hse06_ev": {"mean": 2.21, "standard_deviation": 0.33, "sites": 6}, "above_valence_edge_by_site_in_hse06_ev": [4.12, 3.43, 4.07, 3.37, 3.8, 3.58], "above_valence_edge_in_r2scan_ev": {"mean": 2.78, "standard_deviation": 0.32, "sites": 6}}], "vertical_levels": [{"from_charge": "+3", "to_charge": "+2", "above_valence_edge_in_hse06_ev": {"mean": 2.71, "standard_deviation": 0.4, "sites": 6}, "below_conduction_edge_in_hse06_ev": {"mean": 3.23, "standard_deviation": 0.4, "sites": 6}, "above_valence_edge_by_site_in_hse06_ev": [3.34, 2.78, 2.71, 2.78, 2.54, 2.11]}, {"from_charge": "+2", "to_charge": "+3", "above_valence_edge_in_hse06_ev": {"mean": 0.14, "standard_deviation": 0.68, "sites": 6}, "below_conduction_edge_in_hse06_ev": {"mean": 5.8, "standard_deviation": 0.67, "sites": 6}, "above_valence_edge_by_site_in_hse06_ev": [1.2, 0.25, 0.61, -0.4, -0.55, -0.27], "notes_on_hse06": ["At 3 of the 6 sites it lies within the valence band."]}, {"from_charge": "+2", "to_charge": "+1", "above_valence_edge_in_hse06_ev": {"mean": 4.12, "standard_deviation": 0.32, "sites": 5}, "below_conduction_edge_in_hse06_ev": {"mean": 1.83, "standard_deviation": 0.29, "sites": 5}, "above_valence_edge_by_site_in_hse06_ev": [null, 4.19, 4.53, 3.85, 3.76, 4.27], "notes_on_hse06": ["At 1 of the 6 sites there is no value, as a carrier lay away from the defect, the orbital nearest the gap wasn't the defect's, the changed state wasn't found on it, or a calculation failed. The mean leaves such sites out."]}, {"from_charge": "+1", "to_charge": "+2", "above_valence_edge_in_hse06_ev": {"mean": 1.4, "standard_deviation": 0.4, "sites": 6}, "below_conduction_edge_in_hse06_ev": {"mean": 4.54, "standard_deviation": 0.39, "sites": 6}, "above_valence_edge_by_site_in_hse06_ev": [1.79, 1.78, 1.58, 0.79, 1.09, 1.36]}, {"from_charge": "+1", "to_charge": "0", "above_valence_edge_in_hse06_ev": {"mean": 5.27, "standard_deviation": 0.5, "sites": 5}, "below_conduction_edge_in_hse06_ev": {"mean": 0.68, "standard_deviation": 0.48, "sites": 5}, "above_valence_edge_by_site_in_hse06_ev": [5.55, 5.45, 5.73, 4.46, 5.17, null], "notes_on_hse06": ["At 1 of the 6 sites there is no value, as a carrier lay away from the defect, the orbital nearest the gap wasn't the defect's, the changed state wasn't found on it, or a calculation failed. The mean leaves such sites out."]}, {"from_charge": "0", "to_charge": "+1", "above_valence_edge_in_hse06_ev": {"mean": 2.24, "standard_deviation": 0.43, "sites": 6}, "below_conduction_edge_in_hse06_ev": {"mean": 3.7, "standard_deviation": 0.42, "sites": 6}, "above_valence_edge_by_site_in_hse06_ev": [2.86, 2.03, 2.64, 2.22, 1.79, 1.9]}], "u_by_charge_in_hse06_ev": {"+2": {"mean": 1.38, "standard_deviation": 0.54, "sites": 6}, "+1": {"mean": 0.69, "standard_deviation": 0.41, "sites": 6}}, "states_in_hse06": [{"charge": "+3", "sites_by_where_its_carriers_lie": {"on or beside the defect": 6}, "sites_where_it_is_the_lowest_of_the_charges_tried_somewhere_in_the_gap": 6, "sites_by_unpaired_electrons": {"3": 3, "1": 2, "5": 1}, "sites_by_element_with_most_spin": {"Ru": 6}, "spin_on_the_added_Ru_where_the_state_has_unpaired_electrons": {"mean": 2.16, "standard_deviation": 1.21, "sites": 6}, "bonds_of_the_added_Ru": {"O": {"mean_number": 4.8, "mean_length_angstrom": 2.07}}, "formation_energy_in_r2scan_ev": {"mean": -1.97, "standard_deviation": 0.74, "sites": 6}}, {"charge": "+2", "sites_by_where_its_carriers_lie": {"on or beside the defect": 6}, "sites_where_it_is_the_lowest_of_the_charges_tried_somewhere_in_the_gap": 6, "sites_by_unpaired_electrons": {"4": 3, "0": 2, "2": 1}, "sites_by_element_with_most_spin": {"Ru": 4}, "spin_on_the_added_Ru_where_the_state_has_unpaired_electrons": {"mean": 3.03, "standard_deviation": 0.82, "sites": 4}, "bonds_of_the_added_Ru": {"O": {"mean_number": 4.0, "mean_length_angstrom": 2.13}}, "formation_energy_in_r2scan_ev": {"mean": -0.97, "standard_deviation": 0.52, "sites": 6}}, {"charge": "+1", "sites_by_where_its_carriers_lie": {"on or beside the defect": 6}, "sites_where_it_is_the_lowest_of_the_charges_tried_somewhere_in_the_gap": 6, "sites_by_unpaired_electrons": {"3": 5, "1": 1}, "sites_by_element_with_most_spin": {"Ru": 6}, "spin_on_the_added_Ru_where_the_state_has_unpaired_electrons": {"mean": 2.43, "standard_deviation": 0.73, "sites": 6}, "bonds_of_the_added_Ru": {"O": {"mean_number": 3.5, "mean_length_angstrom": 2.29}, "Hf": {"mean_number": 0.2, "mean_length_angstrom": 2.95}}, "formation_energy_in_r2scan_ev": {"mean": 1.23, "standard_deviation": 0.23, "sites": 6}}, {"charge": "0", "sites_by_where_its_carriers_lie": {"on or beside the defect": 6}, "sites_where_it_is_the_lowest_of_the_charges_tried_somewhere_in_the_gap": 6, "sites_by_unpaired_electrons": {"2": 4, "0": 2}, "sites_by_element_with_most_spin": {"Ru": 4}, "spin_on_the_added_Ru_where_the_state_has_unpaired_electrons": {"mean": 1.93, "standard_deviation": 0.02, "sites": 4}, "bonds_of_the_added_Ru": {"O": {"mean_number": 2.8, "mean_length_angstrom": 2.16}, "Hf": {"mean_number": 0.8, "mean_length_angstrom": 2.6}, "Si": {"mean_number": 0.2, "mean_length_angstrom": 2.35}}, "formation_energy_in_r2scan_ev": {"mean": 4.01, "standard_deviation": 0.42, "sites": 6}}], "film": {"cells": 6, "atoms_in_a_cell": {"Hf": 18, "O": 72, "Si": 18}, "atoms_of_all_its_cells_by_number_of_bonds_in_r2scan": {"Hf": {"5": 20, "6": 59, "7": 25, "8": 4}, "O": {"2": 219, "3": 196, "4": 17}, "Si": {"4": 107, "5": 1}}, "density_in_r2scan_rvv10_g_per_cm3": 5.42, "static_dielectric_constant_in_r2scan": 9.19, "electronic_dielectric_constant_in_r2scan": 3.09, "gap_in_hse06_ev": 5.94, "gap_in_r2scan_ev": 4.77, "cells_found_to_trap_one_hole_stably_with_nothing_added_in_hse06": "6 of 6", "level_of_that_hole_above_valence_edge_in_hse06_ev": {"mean": 0.82, "standard_deviation": 0.19, "sites": 6}, "cells_found_to_trap_one_electron_stably_with_nothing_added_in_hse06": "6 of 6", "level_of_that_electron_above_valence_edge_in_hse06_ev": {"mean": 5.36, "standard_deviation": 0.13, "sites": 6}}, "run_times": ["a batch of r²SCAN relaxations in our DFT code, 136 runs (108 to 109 atoms): 13 to 836 s each on 16 vCPUs (AMD EPYC, Intel Xeon).", "a batch of HSE06 relaxations in our DFT code, 38 runs (108 to 109 atoms): 49 to 1,080 s each on 16 vCPUs (AMD EPYC).", "a batch of HSE06 single points in our DFT code, 6 runs (109 atoms): 535 to 883 s each on 16 vCPUs (AMD EPYC)."]}